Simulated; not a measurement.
{"formula": "PdSeBr3", "space_group": "C2/c", "property": "Bader charges", "method": {"name": "r²SCAN+rVV10, with Bader's analysis of the density", "program": "our DFT code", "known_error": "In our tests on over 100 crystals, our DFT code's and VASP's mean charges of an element differed by 0.01 e in the median, and by about 0.3 e at most, in perchlorates, where our DFT code's match a calculation with all the electrons."}, "notes": ["Sites are numbered by element in the order of the structure's list, and are given only where an element's atoms differ by 0.05 e or more.", "A Bader charge is not an oxidation state: in a salt it's usually smaller, and in an alloy it also counts how the atoms share the space.", "Our own script averages the atoms' charges, and gives any maximum of the density on a bond between two like atoms of a non-metal or metalloid to those atoms."], "caution": "The crystal's structure or ground state is in some doubt; see the notes after the results.", "values": {"mean_charges_e": {"Pd": 0.43, "Se": 0.38, "Br": -0.27}, "charges_of_unlike_sites_e": {"Br1": -0.29, "Br2": -0.2, "Br3": -0.32}, "mean_basin_volumes_Å3": {"Pd": 19.6, "Se": 23.7, "Br": 35.1}}, "structure": {"cell": {"a": 6.616, "b": 15.338, "c": 12.361, "beta": 92.61}, "sites": [["Pd", "8f", 0.0603, 0.1985, 0.4173], ["Se", "8f", 0.0606, 0.0676, 0.1552], ["Br", "8f", 0.1368, 0.3501, 0.4765], ["Br", "8f", 0.1738, 0.0469, 0.8895], ["Br", "8f", 0.262, 0.2315, 0.1786]], "relaxed_in": "r²SCAN+rVV10", "starting_structure": "a calculated one from the Alexandria database"}, "ground_state": {"method": "r²SCAN+rVV10", "program": "our DFT code", "energy_above_hull_meV_per_atom": 59, "magnetic_order": "none"}, "notes_on_the_results": {"notes": ["The basins leave out 5% of the cell, where the density is under 0.001 electrons per bohr³.", "The remaining notes are on the crystal's structure and ground state.", "The crystal's relaxation moved far from the starting structure.", "In our tests on compounds of Rh, Ir, Pd, Pt or Au with oxygen or a halogen, so narrow a gap in r²SCAN+rVV10 was typically 45 to 65% narrower than HSE06's, which may itself be too wide."]}, "run_times": {"this_property": ["Our DFT code, r²SCAN+rVV10 single point with Bader charges (20 atoms, 72 k-points): 32 s on 16 vCPUs (Intel Xeon)."]}}